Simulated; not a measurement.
{"formula": "LaNi3Pt2", "space_group": "P6/mmm", "property": "relaxed structure and formation energy", "method": {"name": "r²SCAN", "program": "our DFT code", "known_error": "On magnetic metals in our tests, it missed measured formation enthalpies by 0.08 eV per atom and volumes by 2% on average. Its competing phases and elements may have used any of our builds. Put on one zero, their energies agreed within 0.13 meV per atom in nine of ten, but about one magnetic run in fifty ended in another state."}, "notes": ["A learned potential took the relaxation's first steps, and DFT finished it. No distortion of lower symmetry was looked for, except any that an order of spins or orbitals brings, so the crystal may be unstable against one.", "The values with spin–orbit coupling rest on a further run, with no atom moved and the spins started along c. All the others leave it out. In our tests on six compounds, our DFT code and VASP differed by 0.01 eV per atom on average in the coupling's effect on the formation energy.", "The hull is built from a list of measured and predicted phases of these elements, in the same method. Most of those were relaxed by a learned potential and then loosely by DFT, which in a few left the potential's cell as it was.", "In our tests the cohesive energies of 22 transition metals missed by 0.4 eV per atom on average, and a compound carries its elements' errors in proportion.", "The states at the Fermi level are averaged over about 0.1 eV.", "The formation energy is relative to double hcp La, ferromagnetic fcc Ni and fcc Pt.", "r²SCAN can give a metal moments that are too large, or that the real one lacks, and can choose the wrong order."], "values": {"formation_energy_eV_per_atom": -0.513, "energy_above_hull_meV_per_atom": 92, "cohesive_energy_eV_per_atom": 5.39, "band_gap_eV": 0.0, "states_at_fermi_level_per_eV_per_atom": 0.65, "unenhanced_sommerfeld_coefficient_mJ_per_K2_per_mol_of_atoms": 1.53, "density_g_per_cm3": 12.04, "volume_Å3_per_atom": 16.2, "magnetic_order": "ferromagnetic", "kind_of_order_is_decided_in_this_method": true, "net_moment_μB_per_formula_unit": 1.89, "formation_energy_with_spin_orbit_eV_per_atom": -0.5, "band_gap_with_spin_orbit_eV": 0.0, "states_at_fermi_level_with_spin_orbit_per_eV_per_atom": 0.64, "dimensions_of_bonding": 3, "is_polar": false, "nearest_neighbours_Å": {"Ni–Pt": 2.56, "La–Pt": 3.0}, "neighbours": {"La": "6 Pt at 3.00 Å and 12 Ni at 3.33 Å", "Ni": "4 Pt at 2.56 Å, 4 Ni at 2.60 Å and 4 La at 3.33 Å [icosahedron]", "Pt": "6 Ni at 2.56 Å, 3 La at 3.00 Å and 3 Pt at 3.00 Å"}, "lowest_mixture_of_other_formulas": [{"formula": "La7Pt16", "space_group": "I-42m", "share_of_atoms": 0.426, "formation_energy_eV_per_atom": -1.148, "structure_is_by_analogy": true}, {"formula": "Ni", "share_of_atoms": 0.352}, {"formula": "LaNi4Pt", "space_group": "Cmmm", "share_of_atoms": 0.222, "formation_energy_eV_per_atom": -0.446, "structure_is_from": "the Materials Project"}], "energy_above_that_mixture_meV_per_atom": 75}, "structure": {"cell": {"a": 5.195, "c": 4.159}, "sites": [["La", "1a", 0, 0, 0], ["Ni", "3g", 0.5, 0, 0.5], ["Pt", "2c", "1/3", "2/3", 0]], "relaxed_in": "r²SCAN", "before_relaxation": {"source": "a calculated one from the Open Quantum Materials Database", "space_group": "P6/mmm", "cell": {"a": 5.221, "c": 4.165}, "sites": [["La", "1a", 0, 0, 0], ["Ni", "3g", 0.5, 0, 0.5], ["Pt", "2c", "1/3", "2/3", 0]]}}, "notes_on_the_results": {"notes": ["The crystal lies 92 meV per atom above another structure of this formula, one built by analogy with a form of LaNi₃Rh₂, in space group Cmmm. That structure has a formation energy of −0.605 eV per atom and 15.9 Å³ per atom, and is listed with 6 atoms in its primitive cell. On its own mesh of k-points, that structure's gap is zero in r²SCAN."]}, "run_times": {"relaxation_and_ground_state": ["The learned potential PET-OMat, first guess at the structure, which DFT may not use (6 atoms): 6 s on 4 vCPUs (AMD EPYC).", "Our DFT code, r²SCAN single point, 7 runs: from 7 s (6 atoms, 640 k-points, light settings) to 38 s (6 atoms, 640 k-points, spin-polarised, light settings) on 4 vCPUs (Intel Xeon), summing to 2.5 min.", "Our DFT code, r²SCAN single point, 7 runs (spin-polarised): from 17 s (24 atoms, 192 k-points, light settings) to 89 s (24 atoms, 300 k-points) on 16 vCPUs (Intel Xeon), summing to 4.3 min.", "Our DFT code, r²SCAN relaxation (6 atoms, 441 k-points, spin-polarised, 5 steps): 18 s on 4 vCPUs (Intel Xeon).", "Our DFT code, r²SCAN relaxation, 3 runs (spin-polarised, 4 steps): from 12 s (12 atoms, 245 k-points) to 61 s (24 atoms, 300 k-points) on 16 vCPUs (Intel Xeon), summing to 86 s.", "Our DFT code, r²SCAN single point, 2 runs (12 atoms, 384 k-points, spin-polarised, light settings): 2.0 to 8.6 min each on 16 vCPUs (Intel Xeon).", "Our DFT code, r²SCAN relaxation (12 atoms, 180 k-points, spin-polarised, 5 steps): 82 s on 16 vCPUs (Intel Xeon).", "Our DFT code, r²SCAN single point with band energies (6 atoms, 1,200 k-points, bands at 209 k-points, spin-polarised): 17 s on 16 vCPUs (Intel Xeon).", "Our DFT code, r²SCAN single point with density of states (6 atoms, 252 k-points, 2,016-point k-mesh for the density of states, spin-polarised): 25 s on 4 vCPUs (Intel Xeon).", "Our DFT code, r²SCAN+SOC single point with density of states (6 atoms, 252 k-points, 2,016-point k-mesh for the density of states): 22 s on 16 vCPUs (Intel Xeon).", "Together these used 5.1 vCPU-hours."]}}